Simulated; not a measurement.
{"formula": "La3IrSi2", "space_group": "Pnma", "property": "relaxed structure and formation energy", "method": {"name": "r²SCAN", "program": "dft", "known_error": "On alloys and other crystals with few anions or none in our tests, it missed measured formation enthalpies by 0.05 eV per atom and volumes by 1.5% on average. Its competing phases and elements may have used any of our builds. Put on one zero, their energies agreed within 0.13 meV per atom in nine of ten, but about one magnetic run in fifty ended in another state."}, "notes": ["A learned potential took the relaxation's first steps, and DFT finished it. No distortion of lower symmetry was looked for, except any that an order of spins or orbitals brings, so the crystal may be unstable against one.", "The values with spin–orbit coupling rest on a further run, with no atom moved. All the others leave it out.", "The hull is built from a list of measured and predicted phases of these elements, in the same method. Most of those were relaxed by a learned potential and then loosely by DFT, which in a few left the potential's cell as it was.", "In our tests the cohesive energies of 22 transition metals missed by 0.4 eV per atom on average, and a compound carries its elements' errors in proportion.", "The states at the Fermi level are averaged over about 0.1 eV.", "A label such as La1 counts that element's sites, in the structure's order.", "The formation energy is relative to double hcp La, fcc Ir and diamond Si.", "Our list of phases has no other structure of this formula, so none was compared."], "values": {"formation_energy_eV_per_atom": -0.86, "energy_above_hull_meV_per_atom": 21, "cohesive_energy_eV_per_atom": 5.57, "band_gap_eV": 0.0, "states_at_fermi_level_per_eV_per_atom": 0.32, "unenhanced_sommerfeld_coefficient_mJ_per_K2_per_mol_of_atoms": 0.75, "density_g_per_cm3": 7.04, "volume_Å3_per_atom": 26.16, "magnetic_order": "none", "formation_energy_with_spin_orbit_eV_per_atom": -0.859, "band_gap_with_spin_orbit_eV": 0.0, "states_at_fermi_level_with_spin_orbit_per_eV_per_atom": 0.32, "dimensions_of_bonding": 3, "is_polar": false, "nearest_neighbours_Å": {"Ir–Si": 2.56, "La–Ir": 2.9, "La–Si": 3.03}, "neighbours": {"La1": "1 Ir at 2.90 Å, 5 Si (2 at 3.17, 2 at 3.20 and 1 at 3.45 Å) and 7 La at 3.89 to 4.11 Å", "La2": "2 Ir at 2.99 Å, 5 Si (4 at 3.12 to 3.27 and 1 at 3.76 Å) and 3 La (1 at 3.63 and 2 at 3.80 Å)", "La3": "5 Si (1 at 3.03, 2 at 3.20 and 2 at 3.21 Å), 3 Ir (1 at 3.15 and 2 at 3.18 Å) and 6 La at 3.63 to 4.03 Å", "Ir": "3 Si (2 at 2.56 and 1 at 2.58 Å) and 6 La at 2.90 to 3.18 Å", "Si1": "1 Ir at 2.58 Å and 8 La at 3.14 to 3.76 Å", "Si2": "2 Ir at 2.56 Å (118° apart) and 7 La at 3.03 to 3.27 Å"}, "lowest_mixture_of_other_formulas": [{"formula": "LaIrSi", "space_group": "P2_13", "share_of_atoms": 0.375, "formation_energy_eV_per_atom": -1.099, "structure_is_from": "the Materials Project"}, {"formula": "La5IrSi2", "space_group": "Pnma", "share_of_atoms": 0.333, "formation_energy_eV_per_atom": -0.74, "structure_is_by_analogy": true}, {"formula": "La4Si3", "space_group": "I-43d", "share_of_atoms": 0.292, "formation_energy_eV_per_atom": -0.762, "structure_is_by_analogy": true}], "energy_above_that_mixture_meV_per_atom": 21}, "structure": {"cell": {"a": 12.2, "b": 4.387, "c": 11.731}, "sites": [["La", "4c", 0.0588, 0.25, 0.1222], ["La", "4c", 0.2162, 0.25, 0.7996], ["La", "4c", 0.3829, 0.25, 0.0556], ["Ir", "4c", 0.1275, 0.25, 0.3594], ["Si", "4c", 0.2974, 0.25, 0.4907], ["Si", "4c", 0.4717, 0.25, 0.8143]], "relaxed_in": "r²SCAN", "before_relaxation": {"source": "a calculated one from the Alexandria database", "space_group": "Pnma", "cell": {"a": 12.139, "b": 4.369, "c": 11.778}, "sites": [["La", "4c", 0.0584, 0.25, 0.1222], ["La", "4c", 0.2138, 0.25, 0.8009], ["La", "4c", 0.3828, 0.25, 0.057], ["Ir", "4c", 0.1288, 0.25, 0.362], ["Si", "4c", 0.299, 0.25, 0.493], ["Si", "4c", 0.4715, 0.25, 0.8142]]}}, "notes_on_the_results": {"notes": ["No lower state came from starting with parallel spins."]}, "run_times": {"relaxation_and_ground_state": ["The learned potential PET-MAD, first guess at the structure, which DFT may not use (24 atoms): 14 s on 4 vCPUs (Intel Xeon).", "r²SCAN single point (24 atoms, 20 k-points, spin-polarised): 19 s on 16 vCPUs (AMD EPYC).", "r²SCAN single point (24 atoms, 72 k-points, spin-polarised, light settings): 3 s on one H100 GPU.", "r²SCAN single point, 3 runs (24 atoms): from 31 s (72 k-points, light settings) to 1.7 min (144 k-points) on 4 vCPUs (Intel Xeon 6975P-C), summing to 3.2 min.", "r²SCAN relaxation (24 atoms, 84 k-points, 8 steps): 6.3 min on 4 vCPUs (Intel Xeon Platinum 8175M).", "r²SCAN single point with band energies (24 atoms, 84 k-points, bands at 74 k-points): 1.9 min on 16 vCPUs (AMD EPYC).", "r²SCAN single point with density of states (24 atoms, 32 k-points, 256-point k-mesh for the density of states): 4 s on one H100 GPU.", "r²SCAN+SOC single point with density of states (24 atoms, 32 k-points, 256-point k-mesh for the density of states): 2.1 min on 16 vCPUs (AMD EPYC).", "Together these used 1.8 vCPU-hours and 7 s of an H100."]}}